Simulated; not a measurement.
{"formula": "CaAu4Al8Si", "space_group": "P4mm", "property": "surface energy and work function", "of": {"face": "(1 0 3)", "terminations": ["half a plane of Al, with Al at 0.43 Å, Al at 0.80 Å and Si at 1.02 Å beneath it as cut", "half a plane of Al, with Al at 0.38 Å and Au at 0.60 Å beneath it as cut"]}, "method": {"name": "r²SCAN on a slab", "program": "dft", "known_error": "In our r²SCAN tests, work functions were 0.2 eV too low on average and up to 0.7 (37 faces of 16 crystals), and five elements' mean surface energies within 21% of measurement; compounds' are untested."}, "notes": ["The surface stress is rough: in our test on one face of a metal, it went from 0.8 to 1.9 N/m with the mesh and the thickness.", "The cut leaves half of one plane on each side, and a face that ends in a whole plane can have very different values.", "The slab's two sides differ, so its energy and stress are their means, and any pair of numbers is in the order of the terminations.", "The slab is bare and stoichiometric. A learned potential (PET-OMat) chose its cut and starting positions, from which r²SCAN relaxed it, with its middle held. A reconstruction may have been missed, and no other thickness was tried.", "The values leave out spin–orbit coupling."], "caution": "Some of these results are doubtful; see the notes after them.", "structure": {"cell": {"a": 4.229, "c": 14.501}, "sites": [["Ca", "1a", 0, 0, 0], ["Au", "1a", 0, 0, 0.2881], ["Au", "1a", 0, 0, 0.7046], ["Au", "1b", 0.5, 0.5, 0.4966], ["Au", "1b", 0.5, 0.5, 0.9128], ["Al", "2c", 0.5, 0, 0.1878], ["Al", "2c", 0.5, 0, 0.3927], ["Al", "2c", 0.5, 0, 0.6021], ["Al", "2c", 0.5, 0, 0.809], ["Si", "1b", 0.5, 0.5, 0.0821]], "relaxed_in": "r²SCAN", "starting_structure": "a calculated one, made by putting other elements into a structure from the Materials Project or the Crystallography Open Database and relaxing it with the learned potential PET-OMat", "slab": {"atoms": 112, "thickness_A": 12.7, "surface_cell": {"a": 8.46, "b": 19.27, "gamma": 90.0}}}, "values": {"mean_surface_energy_J_per_m2": 1.16, "work_function_eV": [4.27, 4.06], "mean_tensile_surface_stress_averaged_over_directions_N_per_m": 0.3, "outer_atoms_move_out_from_slab_middle_A": [{"Al": -0.58}, {"Al": -0.2}]}, "ground_state": {"method": "r²SCAN", "program": "dft", "energy_above_hull_meV_per_atom": 13, "magnetic_order": "none"}, "notes_on_the_results": {"notes": ["Relaxing forms new Al–Al bonds of 2.70 Å in place of severed ones.", "It moves Al atoms by up to 2.6 Å, so the values are of a face that has rearranged, and may no longer end as it was cut.", "The cut breaks 9.8 Au–Al (2.57 to 2.61 Å), 6.1 Ca–Al (3.45 to 3.48 Å), 2.5 Ca–Au (3.25 Å), 2.5 Ca–Si (3.22 Å), 1.2 Al–Al (2.97 Å), 1.2 Al–Si (2.61 Å) and 1.2 Au–Si (2.46 Å) bonds per nm², besides 12.9 Al–Al (2.99 to 3.04 Å) contacts, for the two new faces together.", "Another cut of this face gives 1.12 J/m², as the mean of its two sides.", "The remaining notes are on the crystal's structure and ground state.", "The crystal lies 13 meV per atom above another structure of this formula, one built by analogy with a form of SmAu₄Al₈Si, in space group I4/mmm."]}, "run_times": {"this_property": ["The learned potential PET-OMat, first guess at the structure, which DFT may not use (14 atoms): 9 s on 4 vCPUs (AMD EPYC).", "The learned potential PET-OMat, screening and relaxations of candidate slabs, 3 runs (at most 112 atoms): from 35 s (1 face) to 6.3 min (14 faces) on 16 vCPUs (AMD EPYC), summing to 7.5 min.", "r²SCAN relaxation in a fixed cell, 5 runs (cell with vacuum): from 14 s (14 atoms, 81 k-points, 4 steps) to 3.1 min (42 atoms, 27 k-points, 8 steps) on 16 vCPUs, summing to 9.0 min.", "r²SCAN single point, 9 runs: from 23 s (14 atoms, 845 k-points) to 4.8 min (112 atoms, 21 k-points, cell with vacuum) on 16 vCPUs, summing to 12 min.", "r²SCAN single point (14 atoms, 169 k-points, cell with vacuum): 51 s on 4 vCPUs (Intel Xeon).", "Together these used 7.6 vCPU-hours.", "These runs were for 5 cuts of its faces together."]}}